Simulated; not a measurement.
{"formula": "Ca2Pd3AgAl4", "space_group": "P-4m2", "property": "electric field gradients and quadrupole couplings", "method": {"name": "r²SCAN", "program": "our DFT code", "known_error": "In our tests on 74 crystals, 83 quadrupole couplings of various elements lay typically 10% from the measured ones, and within 25% four times in five, though small ones can be far off."}, "notes": ["The gradients are for atoms at rest. Vzz is the tensor's principal value of largest size. A coupling is the size of eQVzz/h, for the isotope's tabulated quadrupole moment Q (Stone, IAEA, INDC(NDS)-0833, 2021). A site's number counts its element's sites in the structure's order."], "caution": "Some of these results are doubtful; see the notes after them.", "values": {"sites": {"Ca": {"Vzz_1e21_V_per_m2": 0.87, "asymmetry": 0.23, "isotope": "43Ca", "quadrupole_coupling_size_MHz": 0.855, "highest_NQR_line_MHz": 0.182}, "Pd1": {"Vzz_1e21_V_per_m2": 5.78, "asymmetry": 0.0, "isotope": "105Pd", "quadrupole_coupling_size_MHz": 92.2, "highest_NQR_line_MHz": 27.7}, "Pd2": {"Vzz_1e21_V_per_m2": 0.74, "asymmetry": 0.21, "isotope": "105Pd", "quadrupole_coupling_size_MHz": 11.8, "highest_NQR_line_MHz": 3.52}, "Ag": {"Vzz_1e21_V_per_m2": 7.65, "asymmetry": 0.0}, "Al1": {"Vzz_1e21_V_per_m2": 0.6, "asymmetry": 0.0, "Vzz_axis": "along c", "isotope": "27Al", "quadrupole_coupling_size_MHz": 2.11, "highest_NQR_line_MHz": 0.633}, "Al2": {"Vzz_1e21_V_per_m2": 0.47, "asymmetry": 0.0, "Vzz_axis": "along c", "isotope": "27Al", "quadrupole_coupling_size_MHz": 1.65, "highest_NQR_line_MHz": 0.495}, "Al3": {"Vzz_1e21_V_per_m2": -0.8, "asymmetry": 0.78, "Vzz_axis": "along c (towards a neighbouring Pd)", "isotope": "27Al", "quadrupole_coupling_size_MHz": 2.83, "highest_NQR_line_MHz": 0.776}}}, "structure": {"cell": {"a": 4.39, "c": 10.031}, "sites": [["Ca", "2g", 0, 0.5, 0.2478], ["Pd", "1a", 0, 0, 0], ["Pd", "2g", 0, 0.5, 0.6264], ["Ag", "1b", 0.5, 0.5, 0], ["Al", "1c", 0.5, 0.5, 0.5], ["Al", "1d", 0, 0, 0.5], ["Al", "2g", 0, 0.5, 0.8715]], "relaxed_in": "r²SCAN", "starting_structure": "a calculated one from the Alexandria database"}, "ground_state": {"method": "r²SCAN", "program": "our DFT code", "energy_above_hull_meV_per_atom": 76, "magnetic_order": "none"}, "notes_on_the_results": {"notes": ["By Löwdin's projections, Al1's p orbital along the axis of Vzz holds 0.77 electrons, and the two across it 0.73 each on average; Al2's p orbital along the axis of Vzz holds 0.78 electrons, and the two across it 0.73 each on average; Al3's p orbital along the axis of Vzz holds 0.80 electrons, and the two across it 0.81 each on average. These counts move charge from anions to cations, so they compare only between sites with like neighbours, and to about 0.03 electron. In our tests an imbalance of under 0.2 electron followed the gradient poorly.", "The gradient at Pd1 and Pd2 is what is left of large parts that cancel. In our repeats of gradients over 0.3 × 10²¹ V/m² that passed our other checks, our DFT code's and VASP's sizes differed by over a quarter at 3 of 36 sites of Pd and 12 of 55 of Pt.", "At Ca, Pd1, Pd2 and Ag, a coarser mesh of k-points may change the gradient by up to a quarter, or by 0.04 × 10²¹ V/m² where it is small."]}, "run_times": {"this_property": ["Our DFT code, r²SCAN single point with electric field gradients (10 atoms, 2,028 k-points): 19 s on 16 vCPUs (Intel Xeon).", "Our DFT code, r²SCAN single point with electric field gradients (10 atoms, 968 k-points): 37 s on 4 vCPUs (AMD EPYC).", "Our DFT code, r²SCAN single point (10 atoms, 486 k-points): 33 s on 4 vCPUs (AMD EPYC).", "Together these used 9.7 vCPU-minutes."]}}